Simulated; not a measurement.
{"formula": "Tl3TiSb3S8", "space_group": "R-3m", "property": "Mössbauer parameters", "of": {"nucleus": "121Sb"}, "method": {"name": "r²SCAN+rVV10", "program": "dft", "known_error": "In our tests its isomer shifts missed 16 measured ones by 0.5 mm/s on average, and its quadrupole couplings missed 83 measured ones of various elements, three of them Sb's, by 10% in the median."}, "notes": ["The parameters are for atoms at rest. Velocities are for the γ ray of 37.13 keV. The coupling is eQVzz, for the ground level's tabulated quadrupole moment Q of −543 mb (Stone, IAEA, INDC(NDS)-0833, 2021).", "The isomer shift is against InSb, from the density at the nucleus by a straight line that is fitted to the measured shifts of 16 sites. In our tests that line put InSb itself at +0.47 mm/s, and not at zero. How well it ranks similar crystals hasn't been tested.", "Spin–orbit coupling is left out, which can move the gradients at and beside Tl and Sb. In our tests it moved some heavy elements' by next to nothing, and Bi's in Bi₂Se₃ by over half.", "The remaining notes are on the crystal's structure and ground state.", "With spin–orbit coupling a gap in r²SCAN+rVV10 is usually too narrow, so it needn't be nearer the real one than the gap without."], "caution": "The crystal's structure or ground state is in some doubt; see the notes after the results.", "structure": {"cell": {"a": 7.738, "c": 22.273}, "sites": [["Tl", "9d", 0.5, 0, 0.5], ["Ti", "3a", 0, 0, 0], ["Sb", "9e", 0.5, 0, 0], ["S", "6c", 0, 0, 0.2634], ["S", "18h", 0.1532, 0.8468, 0.063]], "relaxed_in": "r²SCAN+rVV10", "starting_structure": "a calculated one from the Alexandria database"}, "values": {"sites": {"Sb": {"isomer_shift_mm_per_s": -7.9, "quadrupole_coupling_mm_per_s": 0.86, "Vzz_1e21_V_per_m2": -1.96, "asymmetry": 0.7, "Vzz_axis": "at 55° to its shortest bond (to S)"}}}, "ground_state": {"method": "r²SCAN+rVV10", "program": "dft", "energy_above_hull_meV_per_atom": 40, "magnetic_order": "none"}, "notes_on_the_results": {"notes": ["By Löwdin's projections, Sb's valence shell holds 1.90 s and 2.27 p electrons, of which the p orbital along the axis of Vzz holds 0.77 electrons, and the two across it 0.75 each on average. These counts move charge from anions to cations, so they compare only between sites with like neighbours, and to about 0.03 electron. In our tests an imbalance of under 0.2 electron followed the gradient poorly. In a few test crystals an s electron was worth about −19 mm/s of shift, and a p electron +1.", "The remaining notes are on the crystal's structure and ground state.", "In r²SCAN+rVV10, a gap as narrow as this crystal's is often half the real one, or less."]}, "run_times": {"this_property": ["r²SCAN+rVV10 single point with electric field gradients (15 atoms, 100 k-points): 36 s on 4 vCPUs (Intel Xeon).", "r²SCAN+rVV10 single point (15 atoms, 100 k-points): 44 s on 4 vCPUs (Intel Xeon).", "Together these used 5.3 vCPU-minutes."]}}